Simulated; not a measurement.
{"formula": "Ca4LaO(BO3)3", "space_group": "Cm", "property": "the elastic constants, and the bulk, shear and Young's moduli", "method": {"name": "small strains, starting from the crystal as relaxed in PBE+D3", "program": "our DFT code", "run_in": "PBE+D3", "as_run": ["Our DFT code strained the relaxed crystal, in PBE+D3."], "in_general": "The cell is strained slightly along each independent direction, its atoms are relaxed, and the elastic constants are read from the stresses, in the ground state's own method and magnetic order. The moduli are Hill's means for a dense polycrystal at 0 K. They say how a perfect crystal gives at first, and nothing of when it yields or breaks. Our DFT code, VASP or ABINIT gives the forces and stresses, and our own scripts fit the constants to them. Outside our DFT code they also relax the atoms, and they correct VASP's stress for its cutoff."}, "notes": ["Our DFT code strained the relaxed crystal, in PBE+D3."], "values": {"bulk_modulus_in_GPa": 98, "shear_modulus_in_GPa": 39, "Young's_modulus_in_GPa": 104}, "structure": {"cell": {"a": 8.141, "b": 16.069, "c": 3.624, "beta": 101.35}, "sites": [["Ca", "4b", 0, 0.1142, 0], ["Ca", "4b", 0.1284, 0.3183, 0.337], ["La", "2a", 0.3536, 0, 0.665], ["B", "2a", 0.7404, 0, 0.3762], ["B", "4b", 0.3129, 0.1958, 0.7576], ["O", "2a", 0.1737, 0, 0.082], ["O", "2a", 0.5667, 0, 0.2769], ["O", "4b", 0.1589, 0.169, 0.5583], ["O", "4b", 0.3229, 0.2707, 0.9475], ["O", "4b", 0.3256, 0.425, 0.4253], ["O", "4b", 0.4558, 0.148, 0.7619]], "relaxed_in": "PBE+D3", "starting_structure": "a measured one from the Crystallography Open Database"}, "notes_on_the_results": {"notes": ["Elastic constants in GPa (atoms relaxed under strains of about 1%, x along a and y in the plane of a and b): C₁₁ = 152, C₁₂ = 65.0, C₁₃ = 80.8, C₂₂ = 158, C₂₃ = 64.1, C₃₃ = 153, C₄₄ = 31.2, C₅₅ = 38.6, C₆₆ = 45.4, C₁₅ = −1.5, C₂₅ = 0.9, C₃₅ = 5.1, C₄₆ = 5.5.", "A polycrystal, by Hill's mean: bulk modulus 98.0 GPa, shear modulus 39.1 GPa, Young's modulus 104 GPa, Poisson's ratio 0.32."]}, "run_times": {"this_calculation": ["Our DFT code, PBE+D3 relaxation in a fixed cell for the elastic constants, 9 runs (18 atoms, 81 k-points): from 8 s (4 steps) to 23 s (7 steps) on 16 vCPUs, summing to 2.1 min."]}}